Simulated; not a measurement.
{"formula": "Na6Ca3U2O12", "space_group": "C2", "property": "relaxed structure and formation energy", "method": {"name": "r²SCAN", "program": "dft", "known_error": "On compounds of Pa to Cm in our tests, with or without rVV10, it missed over 50 measured formation enthalpies by 0.07 to 0.08 eV per atom and 147 volumes by 2.2% on average. Its competing phases and elements may have used any of our builds. Put on one zero, their energies agreed within 0.13 meV per atom in nine of ten, but about one magnetic run in fifty ended in another state."}, "notes": ["A learned potential took the relaxation's first steps, and DFT finished it. No distortion of lower symmetry was looked for, except any that an order of spins or orbitals brings, so the crystal may be unstable against one.", "The values with spin–orbit coupling rest on a further run, with no atom moved. All the others leave it out. With Pa to Cm we haven't tested the coupling's effect on the formation energy against measurement, and it can differ much between functionals and between programs.", "The hull is built from a list of measured and predicted phases of these elements, in the same method. Most of those were relaxed by a learned potential and then loosely by DFT, which in a few left the potential's cell as it was.", "In our tests the cohesive energies of Th to Cm missed by up to 1 eV per atom.", "A label such as Na1 counts that element's sites, in the structure's order.", "The formation energy is relative to bcc Na, fcc Ca, α-U and O₂ molecules.", "Our list of phases has no other structure of this formula, so none was compared.", "The relaxed crystal is itself among the listed phases, one from the Materials Project.", "Uranium has no stable isotope, so this crystal is radioactive.", "Where empty 5f levels set the gap, that in r²SCAN can be far narrower than a hybrid functional's, and we haven't tested it against measurement.", "With spin–orbit coupling a gap in r²SCAN is usually too narrow, so it needn't be nearer the real one than the gap without."], "structure": {"cell": {"a": 6.681, "b": 20.25, "c": 5.852, "beta": 124.61}, "sites": [["Na", "2a", 0, 0, 0], ["Na", "2a", 0, 0.1493, 0], ["Na", "2a", 0, 0.3166, 0], ["Na", "2b", 0, 0.2349, 0.5], ["Na", "2b", 0, 0.4021, 0.5], ["Na", "2b", 0, 0.5685, 0.5], ["Ca", "2a", 0, 0.4895, 0], ["Ca", "2a", 0, 0.8236, 0], ["Ca", "2b", 0, 0.738, 0.5], ["U", "2a", 0, 0.6535, 0], ["U", "2b", 0, 0.9079, 0.5], ["O", "4c", 0.2001, 0.6614, 0.4201], ["O", "4c", 0.2004, 0.5786, 0.97], ["O", "4c", 0.2106, 0.83, 0.4862], ["O", "4c", 0.2198, 0.7329, 0.9913], ["O", "4c", 0.2192, 0.9056, 0.9404], ["O", "4c", 0.24, 0.9731, 0.5161]], "relaxed_in": "r²SCAN", "before_relaxation": {"source": "a calculated one from the Materials Project", "space_group": "C2", "cell": {"a": 6.765, "b": 20.465, "c": 5.913, "beta": 124.66}, "sites": [["Na", "2a", 0, 0, 0], ["Na", "2a", 0, 0.1499, 0], ["Na", "2a", 0, 0.317, 0], ["Na", "2b", 0, 0.2374, 0.5], ["Na", "2b", 0, 0.4042, 0.5], ["Na", "2b", 0, 0.5685, 0.5], ["Ca", "2a", 0, 0.4899, 0], ["Ca", "2a", 0, 0.824, 0], ["Ca", "2b", 0, 0.7381, 0.5], ["U", "2a", 0, 0.654, 0], ["U", "2b", 0, 0.9077, 0.5], ["O", "4c", 0.1984, 0.6618, 0.4195], ["O", "4c", 0.1988, 0.579, 0.9716], ["O", "4c", 0.2089, 0.8304, 0.4853], ["O", "4c", 0.2177, 0.7329, 0.9907], ["O", "4c", 0.2184, 0.9059, 0.9383], ["O", "4c", 0.2386, 0.9731, 0.5172]]}}, "values": {"formation_energy_eV_per_atom": -2.776, "energy_above_hull_meV_per_atom": 37, "cohesive_energy_eV_per_atom": 5.29, "band_gap_eV": 2.15, "gap_is_direct": true, "least_direct_gap_eV": 2.15, "density_g_per_cm3": 4.72, "volume_Å3_per_atom": 14.17, "magnetic_order": "none", "formation_energy_with_spin_orbit_eV_per_atom": -2.799, "band_gap_with_spin_orbit_eV": 1.93, "least_direct_gap_with_spin_orbit_eV": 1.93, "dimensions_of_bonding": 3, "is_polar": true, "nearest_neighbours_Å": {"U–O": 2.03, "Ca–O": 2.26, "Na–O": 2.28}, "neighbours": {"Na1": "6 O (2 at 2.49 and 4 at 2.55 Å) [NaO₆ octahedron, angles 73 to 100°]", "Na2": "6 O (2 at 2.38, 2 at 2.50 and 2 at 2.80 Å) [NaO₆ octahedron, uneven bonds, angles 79 to 106°]", "Na3, Na4 and Na6": "6 O at 2.28 to 2.70 Å [NaO₆ octahedron, uneven bonds, angles 74 to 102°]", "Na5": "6 O (2 at 2.30, 2 at 2.39 and 2 at 2.70 Å) [NaO₆ octahedron, uneven bonds, angles 77 to 105°]", "Ca1 and Ca2": "6 O at 2.31 to 2.40 Å [CaO₆ octahedron, angles 75 to 98°]", "Ca3": "6 O (2 at 2.26, 2 at 2.36 and 2 at 2.37 Å) [CaO₆ octahedron, angles 76 to 101°]", "U1 and U2": "6 O at 2.03 to 2.20 Å [UO₆ octahedron, angles 84 to 99°]", "O1": "1 U at 2.03 Å, 1 Ca at 2.26 Å and 3 Na (1 at 2.32, 1 at 2.50 and 1 at 2.80 Å)", "O2 and O6": "1 U at 2.04 to 2.09 Å, 3 Na at 2.28 to 2.64 Å and 1 Ca at 2.31 to 2.36 Å", "O3, O4 and O5": "1 U at 2.12 to 2.20 Å, 2 Ca at 2.35 to 2.40 Å and 3 Na at 2.39 to 2.70 Å"}, "shortest_distances_of_other_pairs_Å": {"Na–Na": 3.02, "Ca–U": 3.32, "Na–Ca": 3.33, "Na–U": 3.34, "Ca–Ca": 3.4}, "lowest_mixture_of_other_formulas": [{"formula": "Na4UO5", "space_group": "I4/m", "share_of_atoms": 0.652, "formation_energy_eV_per_atom": -2.529, "structure_is_from": "the Materials Project"}, {"formula": "Ca3UO6", "space_group": "R-3", "share_of_atoms": 0.217, "formation_energy_eV_per_atom": -3.422, "structure_is_from": "the Materials Project"}, {"formula": "CaO", "space_group": "Fm-3m", "share_of_atoms": 0.13, "formation_energy_eV_per_atom": -3.219, "structure_is_from": "the Materials Project"}], "energy_above_that_mixture_meV_per_atom": 37}, "notes_on_the_results": {"notes": ["Through its 6 O, each Na shares edges with 5 to 6 Na, 2 to 5 Ca and 2 U, and corners with 0 to 2 Na (Na–O–Na 160 to 167°), 0 to 4 Ca and 2 U. Through its 6 O, Ca1 shares edges with 7 Na and 3 U, and corners with 4 Na and 2 Ca (Ca–O–Ca 166°). Through its 6 O, Ca2 shares edges with 7 Na, 2 Ca and 3 U, and corners with 4 Na and 2 Ca (Ca–O–Ca 166°). Through its 6 O, Ca3 shares edges with 7 Na, 2 Ca and 3 U, and corners with 4 Na. Through its 6 O, U1 shares edges with 6 Na and 4 Ca, and corners with 6 Na. Through its 6 O, U2 shares edges with 6 Na and 5 Ca, and corners with 6 Na.", "No moments survive from a start with parallel spins.", "The band gap is direct, at the zone-boundary point k = (0, 0, 0.5). The conduction bands are as low at the zone-boundary point k = (0, 1, 0.5), to within 0.01 eV. Here k is in the reciprocal axes of the conventional cell."]}, "run_times": {"relaxation_and_ground_state": ["The learned potential PET-OMat, first guess at the structure, which DFT may not use (23 atoms): 19 s on 4 vCPUs (Intel Xeon).", "r²SCAN single point, 3 runs (23 atoms): from 29 s (20 k-points) to 72 s (32 k-points, spin-polarised) on 4 vCPUs, summing to 2.4 min.", "r²SCAN relaxation (23 atoms, 32 k-points, 7 steps): 2.1 min on 4 vCPUs (AMD EPYC 9R45).", "r²SCAN single point with band energies (23 atoms, 32 k-points, bands at 74 k-points): 4 s on one H100 GPU.", "r²SCAN single point with band energies (23 atoms, 32 k-points, bands at 11 k-points): 11 s on 16 vCPUs (Intel Xeon).", "r²SCAN+SOC single point with band energies, 2 runs (23 atoms, 20 k-points): 20 s (bands at 11 k-points) and 39 s (with a search for the band edges over many further k-points) on 16 vCPUs.", "Together these used 38 vCPU-minutes and 4 s of an H100."]}}